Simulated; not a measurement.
{"formula": "Li4CeP2", "space_group": "R-3m", "property": "relaxed structure and formation energy", "method": {"name": "r²SCAN", "program": "dft", "known_error": "On compounds other than oxides and halides in our tests, it missed measured formation enthalpies by 0.06 eV per atom and volumes by 1.6% on average. Its competing phases and elements may have used any of our builds. Put on one zero, their energies agreed within 0.13 meV per atom in nine of ten, but about one magnetic run in fifty ended in another state."}, "notes": ["A learned potential took the relaxation's first steps, and DFT finished it. No distortion of lower symmetry was looked for, except any that an order of spins or orbitals brings, so the crystal may be unstable against one.", "The hull is built from a list of measured and predicted phases of these elements, in the same method. Most of those were relaxed by a learned potential and then loosely by DFT, which in a few left the potential's cell as it was.", "The states at the Fermi level are averaged over about 0.1 eV.", "A label such as Li1 counts that element's sites, in the structure's order.", "The formation energy is relative to bcc Li, fcc Ce and black P (measured enthalpies usually start from red P or else from white P, which lies higher).", "Our list of phases has no other structure of this formula, so none was compared.", "r²SCAN leaves the 4f electron of trivalent Ce at the Fermi level, which can make an insulator a metal. A partly filled 4f shell has several states in r²SCAN, and a calculation can end in one that is up to 0.1 eV per atom above the lowest.", "r²SCAN can give a metal moments that are too large, or that the real one lacks, and can choose the wrong order.", "The moment on Ce is the spin alone, without the orbital moment, which opposes the spin and is usually larger."], "structure": {"cell": {"a": 4.178, "c": 23.256}, "sites": [["Li", "6c", 0, 0, 0.1395], ["Li", "6c", 0, 0, 0.4295], ["Ce", "3a", 0, 0, 0], ["P", "6c", 0, 0, 0.2499]], "relaxed_in": "r²SCAN", "before_relaxation": {"source": "a calculated one from the Open Quantum Materials Database", "space_group": "R-3m", "cell": {"a": 4.158, "c": 23.026}, "sites": [["Li", "6c", 0, 0, 0.1399], ["Li", "6c", 0, 0, 0.4306], ["Ce", "3a", 0, 0, 0], ["P", "6c", 0, 0, 0.2488]]}}, "values": {"formation_energy_eV_per_atom": -0.955, "energy_above_hull_meV_per_atom": 18, "cohesive_energy_eV_per_atom": 3.39, "band_gap_eV": 0.0, "states_at_fermi_level_per_eV_per_atom": 0.29, "unenhanced_sommerfeld_coefficient_mJ_per_K2_per_mol_of_atoms": 0.68, "density_g_per_cm3": 3.26, "volume_Å3_per_atom": 16.74, "magnetic_order": "ferromagnetic", "kind_of_order_is_decided_in_this_method": true, "net_moment_μB_per_formula_unit": 1.45, "dimensions_of_bonding": 3, "is_polar": false, "nearest_neighbours_Å": {"Li–P": 2.43, "Ce–P": 3.1}, "neighbours": {"Li1": "4 P (1 at 2.57 and 3 at 2.74 Å), 6 Li (3 at 2.61 and 3 at 2.72 Å) and 1 Ce at 3.25 Å [LiP₄ tetrahedron, angles 99 to 118°]", "Li2": "3 P at 2.43 Å, 7 Li (3 at 2.61, 1 at 3.28 and 3 at 3.31 Å) and 3 Ce at 3.29 Å", "Ce": "6 P at 3.10 Å and 8 Li (2 at 3.25 and 6 at 3.29 Å) [CeP₆ octahedron, angles 85 to 95°]", "P": "7 Li (3 at 2.43, 1 at 2.57 and 3 at 2.74 Å) and 3 Ce at 3.10 Å"}, "lowest_mixture_of_other_formulas": [{"formula": "Li3CeP2", "space_group": "P-3m1", "share_of_atoms": 0.857, "formation_energy_eV_per_atom": -1.135, "structure_is_by_analogy": true}, {"formula": "Li", "share_of_atoms": 0.143}], "energy_above_that_mixture_meV_per_atom": 18}, "notes_on_the_results": {"notes": ["Through its 4 P, Li1 shares a face with 1 Ce, edges with 6 Li, and corners with 12 Li (Li–P–Li 83 to 145°) and 9 Ce. Through its 3 P, Li2 shares edges with 3 Li and 3 Ce, and corners with 12 Li (Li–P–Li 83 to 145°) and 3 Ce. Through its 6 P, Ce shares faces with 2 Li, edges with 6 Li and 6 Ce, and corners with 24 Li.", "The relaxed crystal is itself among the listed phases, one from OQMD.", "Its electrons could fill whole bands, but these overlap the next by at least 0.97 eV."]}, "run_times": {"relaxation_and_ground_state": ["The learned potential PET-MAD, first guess at the structure, which DFT may not use (7 atoms): 13 s on 4 vCPUs (Intel Xeon).", "r²SCAN single point, 6 runs (spin-polarised): from 20 s (7 atoms, 100 k-points) to 76 s (7 atoms, 864 k-points) on 4 vCPUs (Intel Xeon), summing to 3.0 min.", "r²SCAN single point, 5 runs (spin-polarised): from 18 s (14 atoms, 196 k-points, light settings) to 79 s (14 atoms, 432 k-points) on 16 vCPUs (Intel Xeon), summing to 3.4 min.", "r²SCAN relaxation, 3 runs (spin-polarised): from 49 s (7 atoms, 392 k-points, 6 steps) to 2.4 min (14 atoms, 432 k-points, 5 steps) on 16 vCPUs, summing to 4.5 min.", "r²SCAN single point (7 atoms, 338 k-points, light settings): 5 s on 4 vCPUs (Intel Xeon).", "r²SCAN single point with band energies (7 atoms, 864 k-points, bands at 213 k-points, spin-polarised): 19 s on 16 vCPUs (AMD EPYC).", "Together these used 2.4 vCPU-hours."]}}